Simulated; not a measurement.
{"formula": "Pt4AuP", "space_group": "C2/c", "property": "Mössbauer parameters", "of": {"nucleus": "197Au"}, "method": {"name": "r²SCAN", "program": "dft", "known_error": "Those of linear gold(I) were 11 to 38% too small, and those of square-planar gold(III) up to 1.9 mm/s off, most of all where the measured one is near zero."}, "notes": ["Spin–orbit coupling is left out, which can move the gradients at and beside Pt and Au. In our tests it moved some heavy elements' by next to nothing, and Bi's in Bi₂Se₃ by over half.", "Where the asymmetry is near 1, the signs and Vzz's axis say little."], "values": {"sites": {"Au": {"isomer_shift_mm_per_s": null, "quadrupole_splitting_mm_per_s": -0.72, "Vzz_1e21_V_per_m2": -5.97, "asymmetry": 0.92, "Vzz_axis": "at 38° to its shortest bond (to Pt)"}}}, "structure": {"cell": {"a": 12.821, "b": 5.698, "c": 5.355, "beta": 97.03}, "sites": [["Pt", "8f", 0.0959, 0.0525, 0.9251], ["Pt", "8f", 0.1801, 0.3952, 0.6064], ["Au", "4e", 0, 0.3837, 0.25], ["P", "4c", 0.25, 0.25, 0]], "relaxed_in": "r²SCAN", "starting_structure": "a calculated one from the Alexandria database"}, "ground_state": {"method": "r²SCAN", "program": "dft", "energy_above_hull_meV_per_atom": 81, "magnetic_order": "none"}, "notes_on_the_results": {"notes": ["The parameters are for atoms at rest. Velocities are for the γ ray of 77.3 keV. The splitting has the sign of eQVzz, for the ground level's tabulated quadrupole moment Q of +547 mb (Stone, IAEA, INDC(NDS)-0833, 2021).", "At Au the isomer shift comes out as −0.61 mm/s.", "By Löwdin's projections in the DFT code, Au's d orbitals hold 9.72 electrons, and dxy + dx²−y² − (dxz + dyz)/2 − dz² is +0.03, with z along the axis of Vzz. These counts move charge from anions to cations, so they compare only between sites with like neighbours, and to about 0.03 electron. A positive imbalance makes Vzz more positive, but uneven p orbitals, which aren't counted, often outweigh it.", "The isomer shift is against a source in Pt, from the density at the nucleus by a straight line that is fitted to the measured shifts of 12 sites. It misses those by nearly a fifth of their range, so the shift isn't given as a value."]}, "run_times": {"this_property": ["r²SCAN single point with electric field gradients (12 atoms, 960 k-points): 74 s on 16 vCPUs (Intel Xeon).", "r²SCAN single point with electric field gradients on a coarser k-mesh as a check (12 atoms, 480 k-points): 92 s on 4 vCPUs (Intel Xeon).", "r²SCAN single point (12 atoms, 480 k-points): 35 s on 16 vCPUs (Intel Xeon).", "Together these used 35 vCPU-minutes."]}}